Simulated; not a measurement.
{"formula": "YZn5", "space_group": "P6_3/mmc", "property": "plasma frequency and Fermi velocity", "method": {"name": "r²SCAN", "program": "The DFT code and BoltzTraP2 26.3.1", "known_error": "In our tests on 28 metals, its plasma frequencies missed the measured ones by 13% in the median and were mostly too high, most of all in the magnets Fe and FeSn, at 1.7 and 2.6 times the measured."}, "notes": ["BoltzTraP2 interpolated the bands from 1456 irreducible k-points. The sums over the Fermi surface are at 300 K, without spin–orbit coupling. The plasma frequency is Drude's, unscreened. All electrons are taken to have one mean free path λ, which isn't calculated. Correlations that make electrons heavier are left out.", "The remaining notes are on the crystal's structure and ground state.", "A real form can lie above another if it is made at high pressure or temperature. DFT can also misrank two forms, as r²SCAN puts rutile above anatase, and hcp Co above bcc."], "caution": "The crystal's structure or ground state is in some doubt; see the notes after the results.", "structure": {"cell": {"a": 8.796, "c": 8.949}, "sites": [["Y", "6h", 0.1879, 0.3758, 0.25], ["Zn", "2a", 0, 0, 0], ["Zn", "4f", "1/3", "2/3", 0.0121], ["Zn", "6g", 0.5, 0, 0], ["Zn", "6h", 0.5684, 0.1368, 0.25], ["Zn", "12k", 0.162, 0.324, 0.5926]], "relaxed_in": "r²SCAN", "starting_structure": "a calculated one from the Materials Project"}, "values": {"plasma_frequency_eV": 2.95, "rms_fermi_velocity_1e5_m_per_s": 4.78, "resistivity_times_mean_free_path_1e-16_ohm_m2": 29.3, "lowest_plasma_frequency_eV": 2.94, "highest_plasma_frequency_eV": 2.95, "resistivity_times_mean_free_path_along_best_axis_1e-16_ohm_m2": 28.9, "resistivity_times_mean_free_path_along_worst_axis_1e-16_ohm_m2": 29.5}, "ground_state": {"method": "r²SCAN", "program": "dft", "energy_above_hull_meV_per_atom": 18, "magnetic_order": "none"}, "notes_on_the_results": {"notes": ["The plasma frequency is 2.94 eV in the ab plane and 2.95 along c, with a root mean square of 2.95. On their own k-mesh, these sums have 0.24 states per eV and atom at the Fermi level.", "The resistivity times λ is 29.5 × 10⁻¹⁶ Ω m² in the ab plane and 28.9 along c, with a harmonic mean of 29.3.", "The remaining notes are on the crystal's structure and ground state.", "The crystal lies 18 meV per atom above another structure of this formula, one from the Materials Project in space group P6/mmm."]}, "run_times": {"this_property": ["r²SCAN single point with band energies, 12 runs (36 atoms, 5×5×5 k-mesh): from 15 s (bands at 24 k-points) to 3.0 min (bands at 320 k-points) on 16 vCPUs (AMD EPYC), summing to 24 min.", "BoltzTraP2, band interpolation and Boltzmann transport, 6 runs (36 atoms, 10 bands): from 4 s (24 irreducible k-points) to 23 s (1,456 irreducible k-points) on 4 vCPUs (AMD EPYC), summing to 49 s.", "Together these used 6.5 vCPU-hours."]}}